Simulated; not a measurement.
{"formula": "VFeSi2", "space_group": "Immm", "property": "Bader charges", "method": {"name": "r²SCAN, with Bader's analysis of the density", "program": "our DFT code", "known_error": "In our tests on over 100 crystals, our DFT code's and VASP's mean charges of an element differed by 0.01 e in the median, and by about 0.3 e at most, in perchlorates, where our DFT code's match a calculation with all the electrons."}, "notes": ["Sites are numbered by element in the order of the structure's list, and are given only where an element's atoms differ by 0.05 e or more.", "A range is over the atoms of one site, which the magnetic order or its distortion makes unlike.", "A Bader charge is not an oxidation state: in a salt it's usually smaller, and in an alloy it also counts how the atoms share the space.", "Our own script averages the atoms' charges, and gives any maximum of the density on a bond between two like atoms of a non-metal or metalloid to those atoms.", "Electrons between the atoms, as in an electride, count as an atom's unless the density has a maximum there.", "The remaining notes are on the crystal's structure and ground state.", "r²SCAN puts the magnetic metals Cr, Fe and Co too low in energy beside many of their compounds, so one that has been made can seem unstable, most of all where that element is among its competing phases.", "r²SCAN can give a metal moments that are too large, or that the real one lacks, and can choose the wrong order."], "caution": "The crystal's structure or ground state is in some doubt; see the notes after the results.", "structure": {"cell": {"a": 4.839, "b": 7.489, "c": 15.959}, "sites": [["V", "4i", 0, 0, 0.1398], ["V", "8l", 0, 0.2611, 0.4098], ["Fe", "4g", 0, 0.2483, 0], ["Fe", "8k", 0.25, 0.25, 0.25], ["Si", "4e", 0.2603, 0, 0], ["Si", "4f", 0.2599, 0.5, 0], ["Si", "4i", 0, 0, 0.3029], ["Si", "4j", 0.5, 0, 0.203], ["Si", "8l", 0, 0.3448, 0.1336]], "relaxed_in": "r²SCAN", "starting_structure": "a calculated one from the Alexandria database"}, "values": {"mean_charges_e": {"V": 1.03, "Fe": -0.56, "Si": -0.24}, "charges_of_unlike_sites_e": {"V1": 1.06, "V2": 1.02, "Fe1": -0.94, "Fe2": {"from": -0.4, "to": -0.33}, "Si1": -0.54, "Si2": -0.04, "Si3": -0.16, "Si4": -0.39, "Si5": {"from": -0.18, "to": -0.11}}, "mean_basin_volumes_Å3": {"V": 10.0, "Fe": 11.6, "Si": 13.3}}, "ground_state": {"method": "r²SCAN", "program": "our DFT code", "energy_above_hull_meV_per_atom": 35, "magnetic_order": "antiferromagnetic", "kind_of_order_is_decided_in_this_method": false}, "notes_on_the_results": {"notes": ["The remaining notes are on the crystal's structure and ground state.", "The magnetic order is undecided, since the lowest states are too close to rank with confidence.", "In its magnetic order, a distortion strains the crystal by up to 0.2% and shifts atoms by up to 0.01 Å, which is averaged out in the structure that is given."]}, "run_times": {"this_property": ["Our DFT code, r²SCAN single point with Bader charges (48 atoms, 160 k-points, spin-polarised): 3.5 min on 16 vCPUs (AMD EPYC)."]}}